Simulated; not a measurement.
{"formula": "Sn3Te2S", "space_group": "Immm", "property": "surface energy and work function", "of": {"face": "(1 0 1)", "termination": "Sn, with Te at 0.10 Å beneath it as cut"}, "method": {"name": "r²SCAN+rVV10 on a slab", "program": "dft", "known_error": "In our r²SCAN tests, work functions were 0.2 eV too low on average and up to 0.7 (37 faces of 16 crystals), and five elements' mean surface energies within 21% of measurement; compounds' are untested."}, "notes": ["The surface stress is rough: in our test on one face of a metal, it went from 0.8 to 1.9 N/m with the mesh and the thickness.", "The cut breaks 9.4 Sn–Te (3.13 to 3.16 Å) and 4.7 Sn–S (2.91 Å) bonds per nm², for the two new faces together.", "The slab is bare and stoichiometric. A learned potential (PET-OMat) chose its cut and starting positions, from which r²SCAN+rVV10 relaxed it, with its middle held. A reconstruction may have been missed, and no other thickness was tried.", "The values leave out spin–orbit coupling.", "The remaining notes are on the crystal's structure and ground state.", "The ground state's two gaps alone don't show whether spin–orbit coupling has inverted the bands."], "caution": "Some of these results are doubtful; see the notes after them.", "structure": {"cell": {"a": 4.342, "b": 6.194, "c": 13.003}, "sites": [["Sn", "2a", 0, 0, 0], ["Sn", "4i", 0, 0, 0.3506], ["Te", "4j", 0.5, 0, 0.1737], ["S", "2d", 0.5, 0, 0.5]], "relaxed_in": "r²SCAN+rVV10", "starting_structure": "a calculated one from the Alexandria database", "slab": {"atoms": 24, "thickness_A": 16.5, "surface_cell": {"a": 6.19, "b": 7.52, "gamma": 114.3}}}, "values": {"surface_energy_J_per_m2": 0.37, "work_function_eV": null, "tensile_surface_stress_averaged_over_directions_N_per_m": 0.0, "outer_atoms_move_out_from_slab_middle_A": {"Sn": -0.29}}, "ground_state": {"method": "r²SCAN+rVV10", "program": "dft", "energy_above_hull_meV_per_atom": 71, "magnetic_order": "none"}, "notes_on_the_results": {"notes": ["The crystal has next to no gap, but the slab has one of 0.29 eV, and its Fermi level is taken at the middle of that. So its levels are unreliable, and aren't given as values.", "Relaxed in a learned potential, the crystal itself gains a little by distorting, which may have lowered this surface energy by up to 0.03 J/m².", "The atoms of so soft a crystal can stay where the learned potential left them, with forces under the limit, so the outer atoms' moves are unsure.", "Another cut of this face gives 0.34 J/m², as the mean of its two sides.", "Another cut of this face, which the learned potential puts about as low or lower, wasn't calculated to the end or failed a check.", "The remaining notes are on the crystal's structure and ground state.", "The ground state's bands, in r²SCAN+rVV10, touch or overlap only slightly, and that functional can close a real gap."]}, "run_times": {"this_property": ["The learned potential PET-OMat, first guess at the structure, which DFT may not use (6 atoms): 6 s on 4 vCPUs (AMD EPYC).", "The learned potential PET-OMat, screening and relaxations of candidate slabs, 4 runs (at most 128 atoms): from 30 s (1 face) to 2.8 min (14 faces) on 16 vCPUs, summing to 5.2 min.", "r²SCAN+rVV10 relaxation in a fixed cell, 7 runs (cell with vacuum): from 34 s (12 atoms, 54 k-points, 6 steps) to 6.0 min (48 atoms, 20 k-points, 6 steps) on 16 vCPUs (Intel Xeon), summing to 15 min.", "r²SCAN+rVV10 single point, 13 runs: from 13 s (12 atoms, 117 k-points, cell with vacuum) to 3.7 min (48 atoms, 40 k-points, cell with vacuum) on 16 vCPUs, summing to 16 min.", "r²SCAN+rVV10 single point with band energies, 6 runs (cell with vacuum): from 17 s (12 atoms, 117 k-points, bands at 26 k-points) to 1.8 min (36 atoms, 52 k-points, bands at 21 k-points) on 16 vCPUs (Intel Xeon), summing to 7.7 min.", "Together these used 12 vCPU-hours.", "These runs were for 7 cuts of its faces together."]}}